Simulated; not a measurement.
{"formula": "Ti2VPt", "space_group": "P4_2/mmc", "property": "altermagnetism and spin splitting", "method": {"name": "r²SCAN", "program": "dft", "known_error": "Its classing of a given order agreed with a second analysis for all 137 antiferromagnets in our tests, so it is as sure as the calculated order and structure."}, "notes": ["The values leave out spin–orbit coupling."], "caution": "The crystal's structure or ground state is in some doubt; see the notes after the results.", "structure": {"cell": {"a": 4.959, "c": 4.913}, "sites": [["Ti", "4j", 0.2538, 0, 0], ["V", "2f", 0.5, 0.5, 0.25], ["Pt", "2c", 0, 0.5, 0]], "relaxed_in": "r²SCAN", "starting_structure": "a calculated one from the Open Quantum Materials Database"}, "values": {"is_altermagnet": false, "largest_spin_moment_within_a_sphere_μB": 0.76}, "ground_state": {"method": "r²SCAN", "program": "dft", "energy_above_hull_meV_per_atom": 11, "magnetic_order": "antiferromagnetic", "kind_of_order_is_decided_in_this_method": false}, "notes_on_the_results": {"notes": ["In the calculated order, spins are opposed in all of the V–V pairs at 2.46 Å. The real crystal's pattern can be another.", "It isn't an altermagnet, since an inversion takes one spin's atoms to the other's, which makes the two spins' bands the same at every k-point. None of the orders that were searched is one.", "The remaining notes are on the crystal's structure and ground state.", "The crystal lies 11 meV per atom above another structure of this formula, one from OQMD in space group Ama2.", "The magnetic order is undecided, since the lowest states are too close to rank with confidence. DFT often gives a metal weak moments that the real one lacks, so this one's may not be real."]}}